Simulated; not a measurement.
{"formula": "BaCu4As2", "space_group": "R-3m", "property": "Seebeck coefficient against doping and temperature", "of": {"carriers": "holes"}, "method": {"name": "Boltzmann equation at a constant relaxation time, on r²SCAN's bands with spin–orbit coupling", "program": "The DFT code and BoltzTraP2 26.3.1", "known_error": "In our tests on six undoped semimetals at 300 K, it had the wrong sign in four, and missed the measured coefficients by 9 to 177 μV/K. In later tests with the DFT code on ScAs and WSi₂, whose bands overlap by over 1 eV, it had the right signs, and missed their small coefficients by up to 7 μV/K. Our only test on a doped crystal whose bands overlap by over 0.1 eV in r²SCAN was Cu₃SbSe₄, which is really a semiconductor, and there it missed measured coefficients by up to 340 μV/K. Our checks add no k-points between the lines that a note describes, so a value can occasionally be off by several times what they show, above all where many bands cross near an edge, as in a supercell."}, "notes": ["Each mass is that of one parabolic band with as many holes and the same conductivity or Seebeck coefficient. Those are of the holes alone, and count the undoped crystal's own among them.", "The values without an axis are for grains of all orientations side by side.", "While one sign of carrier conducts, the coefficient depends on how the relaxation time changes with energy, and not on its length. The second set of values has scattering in proportion to the density of states, which in doped crystals missed measurements by more, nearly always falling short, and sometimes had the wrong sign. Among undoped semimetals it had the measured sign in CoSi, NbP, NbAs, TaAs and ScAs, but on r²SCAN's bands not in Fe₂VAl.", "Doping only moves the Fermi level in the static crystal's bands, which is crude at 10²¹ per cm³. Phonon drag and polarons are left out, and whether the crystal can be so doped or so heated isn't calculated.", "The remaining notes are on the crystal's structure and ground state.", "A real form can lie above another if it is made at high pressure or temperature. DFT can also misrank two forms, as r²SCAN puts rutile above anatase, and hcp Co above bcc."], "caution": "Some of these results are doubtful; see the notes after them.", "values": {"net_doping_per_cm3": [1e+18, 1e+19, 1e+20, 1e+21], "seebeck_coefficient_microvolt_per_K": {"300 K": [-5, -5, -4, 4], "600 K": [-5, -5, -4, 4], "900 K": [-4, -4, -3, 5]}, "seebeck_coefficient_with_scattering_by_density_of_states_microvolt_per_K": {"300 K": [-16, -17, -19, -11], "600 K": [-12, -12, -13, -12], "900 K": [-12, -12, -12, -10]}, "seebeck_coefficient_by_axis_microvolt_per_K": {"a": {"300 K": [1, 1, 1, 11], "600 K": [7, 7, 8, 18], "900 K": [14, 14, 15, 24]}, "c": {"300 K": [-19, -19, -19, -22], "600 K": [-38, -38, -38, -42], "900 K": [-53, -53, -54, -59]}}, "conductivity_over_relaxation_time_1e18_per_ohm_m_s": {"300 K": [170, 170, 170, 170], "600 K": [170, 170, 170, 170], "900 K": [180, 180, 180, 180]}, "conductivity_over_relaxation_time_by_axis_1e18_per_ohm_m_s": {"a": {"300 K": [180, 180, 180, 190], "600 K": [190, 190, 190, 200], "900 K": [200, 200, 200, 210]}, "c": {"300 K": [140, 140, 140, 110], "600 K": [140, 140, 140, 120], "900 K": [150, 150, 140, 120]}}, "undoped_seebeck_coefficient_microvolt_per_K": {"300 K": -5, "600 K": -5, "900 K": -4}, "undoped_seebeck_coefficient_with_scattering_by_density_of_states_microvolt_per_K": {"300 K": -16, "600 K": -12, "900 K": -12}, "undoped_seebeck_coefficient_by_axis_microvolt_per_K": {"a": {"300 K": 1, "600 K": 7, "900 K": 14}, "c": {"300 K": -19, "600 K": -38, "900 K": -53}}, "undoped_conductivity_over_relaxation_time_1e18_per_ohm_m_s": {"300 K": 170, "600 K": 170, "900 K": 180}, "undoped_conductivity_over_relaxation_time_by_axis_1e18_per_ohm_m_s": {"a": {"300 K": 180, "600 K": 190, "900 K": 200}, "c": {"300 K": 140, "600 K": 140, "900 K": 150}}, "undoped_carriers_of_each_sign_per_cm3": {"300 K": 1.4e+21, "600 K": 1.5e+21, "900 K": 1.6e+21}, "fermi_level_below_the_valence_band_top_eV": {"300 K": [0.5, 0.5, 0.5, 0.57], "600 K": [0.49, 0.49, 0.5, 0.57], "900 K": [0.49, 0.49, 0.5, 0.57]}, "conductivity_mass_in_electron_masses": {"300 K": [0.51, 0.51, 0.52, 0.59], "600 K": [0.53, 0.53, 0.53, 0.59], "900 K": [0.54, 0.54, 0.55, 0.59]}, "seebeck_mass_in_electron_masses": {"300 K": [0.68, 0.69, 0.74, 1.4], "600 K": [0.9, 0.9, 0.94, 1.3], "900 K": [1.0, 1.0, 1.0, 1.2]}, "highest_power_factor_over_relaxation_time_1e10_W_per_m_K2_s": {"300 K": 0.26, "600 K": 0.35, "900 K": 0.5}, "doping_at_that_power_factor_per_cm3": {"300 K": 1e+21, "600 K": 1e+21, "900 K": 1e+21}, "seebeck_coefficient_at_that_power_factor_microvolt_per_K": {"300 K": 4, "600 K": 4, "900 K": 5}, "overlap_of_these_bands_eV": 0.96}, "structure": {"cell": {"a": 4.189, "c": 24.705}, "sites": [["Ba", "3a", 0, 0, 0], ["Cu", "6c", 0, 0, 0.1445], ["Cu", "6c", 0, 0, 0.4442], ["As", "6c", 0, 0, 0.2428]], "relaxed_in": "r²SCAN", "starting_structure": "a measured one from the Crystallography Open Database"}, "ground_state": {"method": "r²SCAN", "program": "dft", "energy_above_hull_meV_per_atom": 47, "magnetic_order": "none"}, "notes_on_the_results": {"notes": ["The undoped crystal's own electrons and holes change the coefficient by 10 μV/K or more up to 10²¹ per cm³ at 300 K, up to 10²¹ at 600 K and up to 10²¹ at 900 K, and the second set's often at heavier doping and lower temperature too. Those values, of which some even have their sign reversed, hang on the overlap, and on giving electrons and holes the same relaxation time. r²SCAN can close a real gap.", "The bands have an overlap of 0.96 eV, against an overlap of 0.94 eV without spin–orbit coupling. A narrow gap or an overlap can change much with the method, and these results with it.", "Within 0.3 eV of their top, the valence bands have maxima at a point near k = (0, 0, 0.33) (2 valleys) and at a point near k = (0, 0, 0.22) (2 valleys, 0.06 eV lower). Here k is in the reciprocal axes of the conventional cell. Valleys with a barrier of under 15 meV between them count as one. Where two bands cross, the interpolation can make the crossing look like a valley.", "The sums count the calculated bands' states within 1.2 eV of the band edges, with BoltzTraP2's limit on the Fermi function's argument (fd._FD_XMAX) set to 60. For the second set, our script finds the mean squared velocity at each energy in bins of 0.005 meV, on up to eight randomly shifted k-meshes.", "BoltzTraP2 interpolated the bands from 3,135 k-points that symmetry leaves distinct, and misses further points in and around the overlap by about 1 meV. The crystal's lattice planes lie up to 8.2 Å apart, so each k-point near a band edge was put on a line of 16 across the zone, at right angles to those planes. As a check, the sums were repeated with lines of half as many, and with a Fourier series that is smoother from one line to the next, and on a coarser mesh of the interpolated bands, each time with other random shifts. That changes the given tables of Seebeck coefficients and conductivities by 1% or less, with a coefficient's size taken as at least 86 μV/K and at most 500.", "If the real crystal has a gap, even HSE06 may leave it too narrow or closed, since the structure was relaxed without one, which can move the bonds that set it.", "The undoped values hang on the overlap, and the coefficient above all on the assumption that electrons and holes have the same relaxation time.", "The highest power factor is sought among the dopings of 10¹⁷ to 10²¹ per cm³ that give the coefficient the carriers' own sign, and leave the Fermi level within 0.5 eV of the overlap. At 300, 600 and 900 K it is still rising at one of those limits. At 300, 600 and 900 K its coefficient is under 100 μV/K in size, so the carriers' own conduction of heat would leave a poor thermoelectric.", "The remaining notes are on the crystal's structure and ground state.", "Another structure of this formula, one from Alexandria in space group Cmmm, lies 29 meV per atom below the crystal."]}, "run_times": {"this_property": ["r²SCAN+SOC single point with band energies, 4 runs (7 atoms, 400 k-points): from 18 s (bands at 48 k-points) to 45 s (bands at 283 k-points) on 16 vCPUs (AMD EPYC), summing to 2.4 min.", "r²SCAN+SOC single point with band energies, 10 runs (7 atoms, 400 k-points): from 2.3 min to 5.8 min (both of those: bands at 235 k-points) on 4 vCPUs (Intel Xeon), summing to 40 min.", "BoltzTraP2, band interpolation and Boltzmann transport, 2 runs (7 atoms, 8 bands, 3,135 irreducible k-points): 3.1 to 3.8 min each on 16 vCPUs (AMD EPYC).", "BoltzTraP2, band interpolation and Boltzmann transport, 2 runs (7 atoms, 8 bands): 83 s (3,135 irreducible k-points) and 2.6 min (2,023 irreducible k-points) on 4 vCPUs.", "BoltzTraP2, band interpolation and search for valleys (7 atoms, 8 bands, 792 irreducible k-points): 31 s on 4 vCPUs (Intel Xeon).", "Together these used 5.5 vCPU-hours."]}}